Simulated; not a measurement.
{"formula": "NdOs4B4", "space_group": "P4_2/n", "property": "surface energy and work function", "of": {"face": "(1 1 0)", "terminations": ["Nd, with B at 0.63 Å, Os at 1.33 Å and B at 2.39 Å beneath it as cut", "B, with Os at 0.71 Å beneath it as cut"]}, "method": {"name": "r²SCAN on a slab", "program": "our DFT code", "known_error": "In our r²SCAN tests, work functions were 0.2 eV too low on average and up to 0.7 (37 faces of 16 crystals), and five elements' mean surface energies within 21% of measurement; compounds' are untested."}, "notes": ["The surface stress is rough: in our test on one face of a metal, it went from 0.8 to 1.9 N/m with the mesh and the thickness.", "The cut breaks 18.7 Nd–B (2.92 to 3.07 Å), 18.7 Nd–Os (3.21 to 3.22 Å), 9.3 Os–B (2.15 Å), 4.7 B–B (1.78 Å) and 4.7 Os–Os (2.92 Å) bonds per nm², besides 9.3 Nd–B (3.47 Å) contacts, for the two new faces together.", "The slab's two sides differ, so its energy and stress are their means, and any pair of numbers is in the order of the terminations.", "The slab is bare and stoichiometric. A learned potential (PET-OMat) chose its cut and starting positions, from which r²SCAN relaxed it, with its middle held. A reconstruction may have been missed, and no other thickness was tried.", "The values leave out spin–orbit coupling.", "The remaining notes are on the crystal's structure and ground state.", "Nd is calculated as trivalent, with its 4f electrons held in the core, so their moment and levels are left out. Its PAW file is pslibrary's, regenerated with an added f projector that was set by agreement with VASP.", "The ground state's values with spin–orbit coupling are our DFT code's without it, plus the changes that VASP finds in r²SCAN, since our DFT code can't add it with our PAW files that hold 4f electrons in the core."], "structure": {"origin_choice": 2, "cell": {"a": 7.593, "c": 3.988}, "sites": [["Nd", "2a", 0.25, 0.25, 0.25], ["Os", "8g", 0.1043, 0.6439, 0.1387], ["B", "8g", 0.0313, 0.9143, 0.1401]], "relaxed_in": "r²SCAN", "starting_structure": "a measured one from the Crystallography Open Database", "slab": {"atoms": 36, "thickness_A": 10.7, "surface_cell": {"a": 3.99, "b": 10.74, "gamma": 90.0}}}, "values": {"mean_surface_energy_J_per_m2": 2.33, "work_function_eV": [2.29, 5.23], "mean_tensile_surface_stress_averaged_over_directions_N_per_m": -0.4, "outer_atoms_move_out_from_slab_middle_A": [{"Nd": -0.23}, {"B": -0.37}]}, "ground_state": {"method": "r²SCAN", "program": "our DFT code", "energy_above_hull_meV_per_atom": 0, "magnetic_order_without_4f_moments": "none"}, "notes_on_the_results": {"notes": ["Another cut of this face gives 2.29 J/m²."]}, "run_times": {"this_property": ["The learned potential PET-OMat, first guess at the structure, which DFT may not use (18 atoms): 9 s on 4 vCPUs (Intel Xeon).", "The learned potential PET-OMat, screening and relaxations of candidate slabs, 3 runs (at most 112 atoms): from 73 s (1 face) to 4.9 min (13 faces) on 16 vCPUs (Intel Xeon), summing to 8.2 min.", "Our DFT code, r²SCAN relaxation in a fixed cell, 5 runs (cell with vacuum): from 41 s (36 atoms, 40 k-points, 7 steps) to 5.1 min (72 atoms, 25 k-points, 8 steps) on 16 vCPUs, summing to 11 min.", "Our DFT code, r²SCAN single point, 10 runs: from 28 s (18 atoms, 1,088 k-points) to 4.6 min (72 atoms, 56 k-points, cell with vacuum) on 16 vCPUs, summing to 19 min.", "Together these used 10 vCPU-hours.", "These runs were for 5 cuts of its faces together."]}}